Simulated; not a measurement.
{"reaction": "[In(H₂O)₆]³⁺ + C₄H₅NO₄²⁻ ⇌ [In(C₄H₅NO₄)(H₂O)₄]⁺ + 2 H₂O", "what": "Binding of C₄H₅NO₄²⁻, to give In(III) with 1 × iminodiacetate, at a net charge of +1", "ligand": {"name": "iminodiacetate", "as_a_neutral_molecule": "C₄H₇NO₄", "SMILES_without_its_movable_protons,_and_with_its_donors_numbered": "[NH:1](CC([O-:4])=[O:5])CC([O-:2])=[O:3]"}, "about": "An equilibrium in water at 25 °C and infinite dilution, of the sort that decides what wet etches, cleans and polishes dissolve and keep in solution. A complex here has one central atom, and is given in its lowest form found, with whatever number of bound waters that has. Ions and ligands are crossed to fill series, so many of these species would really precipitate, polymerise or react further, or form too slowly to be seen, and none of that is considered.", "series": ["Binding of C₄H₅NO₄²⁻, to give M(III) with 1 × iminodiacetate, at a net charge of +1", "Binding of L, with a charge of −2, to give In(III) with 1 × L, at a net charge of +1", "Binding of C₄H₅NO₄²⁻, to give In(III) with n × iminodiacetate, at a net charge of +3 − 2n"], "method": {"solvent": "There are two models of the water, both inside a continuum. The fuller one gives each solute 12 explicit outer waters, beyond any that are bound to its centre. The other has no outer waters. The continuum has no hydrogen bonds, and hydrates small or highly charged ions too weakly, so without outer waters a reaction that neutralises charge is often too favourable by many powers of ten.", "structures": "The learned potential OrbMol-v2, with a cheap continuum and corrections from DFT, searched the number of bound waters, the donors, the protons' places, the shape and the conformation. The lowest forms were then relaxed in B3LYP-D4 by PySCF, in C-PCM water with SMD's radii, with def2-SVP on H to F, def2-TZVP on heavier atoms (less the main groups' f functions), and diffuse functions on N, chalcogens and halogens. They were ranked by their free energy in ωB97M-V, the main method, less 8 kJ/mol for each bound water, which is our estimate of its gain from outer waters. The lowest was given outer waters, as were any close second and any likely form with one or two more bound waters, which may last only among outer ones. The lowest of those was then taken, by that method and the potential's vibrations, or by DFT's own where those were in doubt. It's used in every method. The model with no outer waters uses the form from which that cluster was begun, which needn't be its own lowest. Except under its clusters, a species is described below as it is with no outer waters.", "outer_waters": "The learned potential searched about 250 arrangements of the outer waters on that form, and B3LYP-D4 relaxed the whole of the likeliest cluster in which the solute keeps its protons and ligands. Its vibrations are from one-sided differences of DFT's forces, less the potential's estimate of their anharmonic error. A solute X has the chemical potential of X(H₂O)₁₂, less that of (H₂O)₁₂ at a twelfth of the liquid's concentration. One minimum so stands for the liquid's many arrangements. Bound waters may come off as it relaxes, which leaves more than 12 outer ones, and those further ones are subtracted at water's own chemical potential. The solute's conformation isn't searched again among the waters, so it may keep an inner hydrogen bond that they would really open. A free ligand, or an ion with only water's ligands, usually has the mean of two or three independent searches. Any CCSD(T) value with outer waters is ωB97M-V's, plus what CCSD(T) changes in the reaction without them, in which each proton is for this counted as H₃O⁺ less H₂O. There is none if a species has another form among the waters.", "free_energies": "All methods share the terms for nuclear motion: a rigid rotor with B3LYP-D4's unscaled harmonic vibrations, from differences of its forces, with Grimme's free-rotor entropy for modes under about 100 cm⁻¹. Small imaginary wavenumbers, which waters' nearly free turns often give, count as real. The terms include the spin's multiplicity and the symmetry number, which for a complex and its clusters is that of its donors on the nearest ideal polyhedron, halved if it's chiral and its ligand isn't. A linear complex has the whole molecule's, if that is larger. Other forms, conformers and orbital degeneracy aren't counted. Solutes are at 1 mol/L, and water is the pure liquid.", "energies": "Final energies are single points by PySCF, in the def2-TZVPD basis with density fitting, in SMD's continuum of water at 25 °C, with SMD18's radii for Br and I and at least 2 Å for each metal. Elements past Kr have def2's scalar-relativistic core potentials, and there is no other relativity, no spin–orbit coupling and no counterpoise correction. The second continuum is C-PCM, with 1.2 times the van der Waals radii (1.32 Å for H, and at least 2.4 Å for metals) and no surface tensions. The values in a vacuum are on the same structures. There most ions with two or more negative charges don't bind their last electrons, which only the basis holds in. CCSD(T) is a composite estimate of its basis limit in a vacuum, with ωB97M-V's solvation energy added: Hartree–Fock in quadruple zeta, MP2's correlation extrapolated from triple and quadruple zeta (both by PySCF), and Psi4's DLPNO-CCSD(T) less its local MP2 in triple zeta, with its normal cut-offs, but for a tight one on pairs and looser ones on triples. The bases are jun-cc-pV(n+d)Z for H, B to F and Al to Cl, cc-pwCVnZ for the d block, and aug-cc-pwCVnZ less its highest diffuse shell for the heavier p block, with core potentials from Cu on. The d block's outer cores and the heavier p block's d shells are correlated, and other cores are frozen. On 14 small reactions of ours, the local approximation was 0.014 eV (0.6% of their mean size) from canonical CCSD(T) on average, and at most 0.04 eV (3%), and bound every complex a little too weakly.", "water": "With outer waters, a water molecule's chemical potential is the step from (H₂O)₁₂ to (H₂O)₁₃, by the means of about 16 searches of each. Without them, it's that of one molecule in the continuum, at 55.34 mol/L.", "properties": "Charges, spins and Wiberg's bond orders are of ωB97M-V's orbitals in SMD, in intrinsic atomic orbitals that are built on the free atoms' Hartree–Fock orbitals. The frontier levels are that calculation's too, where the lowest empty one is often a diffuse state, and the dipole is about the centre of mass.", "tests": "Of 464 species that were searched again with twice the starts, 13 came out over 14 kJ/mol lower with outer waters, which is 2.5 powers of ten in a constant, and 13 as much higher. The largest fall was 25 kJ/mol. Of 925 searches of outer waters on ions that had several, 1 ended over 25 kJ/mol above their middle one, or the lower of two. Such a stray is left out, but wouldn't be noticed in a complex with a ligand, which nearly always has only one. In 189 reactions with no outer waters, ωB97M-V/def2-QZVPPD was 2.9 kJ/mol from the main method on average (4.2% of their free energies' mean size). In 189 reactions with no outer waters, ωB97M-V by Psi4 was 0.9 kJ/mol from the main method on average (1.3% of their free energies' mean size).", "runs": "The runs below include those on rival forms, whose warnings needn't apply to the forms that are used."}, "doubts": ["Some of these results are doubtful; see the notes after them."], "results": [{"model": "with 12 outer waters", "equation": "[In(H₂O)₆]³⁺ + C₄H₅NO₄²⁻ ⇌ [In(C₄H₅NO₄)(H₂O)₄]⁺ + 2 H₂O", "known_error": "Against 553 binding constants that were measured, or follow from measured constants, ωB97M-V's values with 12 outer waters were 2.5 powers of ten off on average (50% of their mean size), with a mean error of +1.8. The other methods' average misses were: PBE0-D3(BJ) 3.3, r²SCAN-D4 2.9, CCSD(T) 2.5 (on 131). Between like-charged cases that differ only in the ion or the ligand, the 2741 changes were off by 67% of their measured mean size, and 92% of the 1754 of a power of ten or more had the right sign. Within one oxidation state, the 2708 changes were off by 67% of their measured mean size, and 92% of the 1736 of a power of ten or more had the right sign. The check of ωB97M-V, whose marks were 2 powers of ten, 50% and 85%, was missed. For the 80 with a ligand that we class, like this one, as binding by three or more donors, the mean error was +6.2, with a standard deviation of 4.0. For the 22 with this case's charges, the mean error was +1.6, with a standard deviation of 1.7. For the 17 with this ion, the mean error was +0.4, with a standard deviation of 2.4. For the 6 with this ligand, the mean error was +4.7, with a standard deviation of 1.7.", "scatter": "Independent searches of one solute's outer waters scatter by about 6 kJ/mol, which here is a standard deviation of about 1.4 in the value.", "log₁₀ K of binding": {"ωB97M-V": 17.2, "PBE0-D3(BJ)": 17.1, "r²SCAN-D4": 17.8, "CCSD(T)": 19.5}, "agreement": "The 4 methods agree in sign, and span 2.4, or 14% of ωB97M-V's value. They share the structures and the model of the water, whose errors aren't in that spread."}, {"model": "with no outer waters", "equation": "[In(H₂O)₆]³⁺ + C₄H₅NO₄²⁻ ⇌ [In(C₄H₅NO₄)(H₂O)₄]⁺ + 2 H₂O", "known_error": "Against 553 binding constants that were measured, or follow from measured constants, ωB97M-V's values with no outer waters were 9.3 powers of ten off on average (185% of their mean size), with a mean error of +9.3. The other methods' average misses were: PBE0-D3(BJ) 10.0, r²SCAN-D4 10.1, LC-ωPBE-D3(BJ) 10.4, CCSD(T) 9.1 (on 188). Between like-charged cases that differ only in the ion or the ligand, the 2741 changes were off by 121% of their measured mean size, and 93% of the 1754 of a power of ten or more had the right sign. Within one oxidation state, the 2708 changes were off by 120% of their measured mean size, and 93% of the 1736 of a power of ten or more had the right sign. The check of ωB97M-V, whose marks were 2 powers of ten, 50% and 85%, was missed. For the 80 with a ligand that we class, like this one, as binding by three or more donors, the mean error was +16.8, with a standard deviation of 9.9. For the 22 with this case's charges, the mean error was +14.4, with a standard deviation of 6.3. For the 17 with this ion, the mean error was +11.2, with a standard deviation of 5.1. For the 6 with this ligand, the mean error was +14.2, with a standard deviation of 4.5.", "log₁₀ K of binding": {"ωB97M-V": 28.6, "PBE0-D3(BJ)": 28.5, "r²SCAN-D4": 29.1, "LC-ωPBE-D3(BJ)": 28.8, "CCSD(T)": 30.9}, "agreement": "The 5 methods agree in sign, and span 2.4, or 8% of ωB97M-V's value. They share the structures and the model of the water, whose errors aren't in that spread.", "in_another_continuum": {"ωB97M-V in C-PCM": 44.9}}], "free_energy's_parts_kJ_per_mol": {"ωB97M-V energy in a vacuum": -2389.6, "ωB97M-V SMD solvation": 2230.2, "B3LYP-D4 nuclear motion, with spin and symmetry": -3.6, "total with no outer waters": -163.0, "ωB97M-V change to the model with outer waters": 65.1, "total with 12 outer waters": -97.9}, "species": [{"species": "[In(H₂O)₆]³⁺", "spin": "singlet", "coordination_number": 6, "shape": "octahedral", "bonds_to_the_centre": [{"donor": "H₂O", "B3LYP-D4_lengths_Å": [2.191, 2.192, 2.193, 2.193, 2.197, 2.199], "ωB97M-V_bond_orders": [0.33, 0.33, 0.33, 0.33, 0.33, 0.33]}], "ωB97M-V_charges_e": {"In": 1.79, "H₂O, on average": 0.2}, "most_positive_proton": {"on": "O", "ωB97M-V_charge_e": 0.451, "B3LYP-D4_bond_length_Å": 0.974}, "ωB97M-V_levels_eV": {"highest filled": -13.05, "lowest empty": -0.287}, "ωB97M-V_dipole_D": 6.04, "ωB97M-V_SMD_solvation_energy_kJ_per_mol": -1974.4, "CCSD_T1_diagnostic": 0.0109, "B3LYP-D4_zero_point_energy_kJ_per_mol": 389.9, "symmetry_number": 24, "searched": {"relaxations by the learned potential": 264, "constitutions ranked by DFT": 9, "forms that DFT began to relax": 6}, "other_forms": [{"form": "[In(H₂O)₇]³⁺", "spin": "singlet", "shape": "capped trigonal prismatic", "donors": {"H₂O": 7}, "free_energy_above_it_with_no_outer_waters_kJ_per_mol": {"ωB97M-V": 15.3, "PBE0-D3(BJ)": 21.7, "r²SCAN-D4": 11.4, "LC-ωPBE-D3(BJ)": 23.9}}, {"form": "[In(H₂O)₈]³⁺", "spin": "singlet", "shape": "square antiprismatic", "donors": {"H₂O": 8}, "free_energy_above_it_with_no_outer_waters_kJ_per_mol": {"ωB97M-V": 23.5, "PBE0-D3(BJ)": 35.5, "r²SCAN-D4": 18.6, "LC-ωPBE-D3(BJ)": 40.1}}], "forms_compared_with_outer_waters": {"about": "Each is from its own search, and as DFT left it. Their free energies are by ωB97M-V and the learned potential's vibrations, and are unsure by about 10 kJ/mol. ", "forms": [{"form": "[In(H₂O)₆]³⁺", "spin": "singlet", "shape": "octahedral", "donors": {"H₂O": 6}, "free_energy_kJ_per_mol": 0}, {"form": "[In(H₂O)₈]³⁺", "spin": "singlet", "shape": "dodecahedral", "donors": {"H₂O": 8}}]}, "its_clusters_with_outer_waters": [{"hydrogen_bonds_given_to_the_outer_waters": 12, "hydrogen_bonds_taken_from_them": 3, "ωB97M-V_charge_on_them_e": 0.91, "B3LYP-D4_bonds_to_the_centre_Å": {"H₂O": [2.196, 2.199, 2.2, 2.203, 2.204, 2.215]}, "ωB97M-V_chemical_potential_less_that_with_no_outer_waters_kJ_per_mol": -68.6}, {"hydrogen_bonds_given_to_the_outer_waters": 12, "hydrogen_bonds_taken_from_them": 2, "ωB97M-V_charge_on_them_e": 0.98, "B3LYP-D4_bonds_to_the_centre_Å": {"H₂O": [2.168, 2.185, 2.198, 2.198, 2.219, 2.233]}, "ωB97M-V_chemical_potential_less_that_with_no_outer_waters_kJ_per_mol": -74.7}]}, {"species": "C₄H₅NO₄²⁻", "spin": "singlet", "most_positive_proton": {"on": "N", "ωB97M-V_charge_e": 0.285, "B3LYP-D4_bond_length_Å": 1.02}, "ωB97M-V_most_negative_donor's_charge_e": -0.79, "ωB97M-V_levels_eV": {"highest filled": -8.408, "lowest empty": 1.135}, "ωB97M-V_dipole_D": 6.01, "ωB97M-V_SMD_solvation_energy_kJ_per_mol": -835.2, "CCSD_T1_diagnostic": 0.0168, "B3LYP-D4_zero_point_energy_kJ_per_mol": 255.0, "symmetry_number": 1, "searched": {"relaxations by the learned potential": 220, "constitutions ranked by DFT": 1, "forms that DFT began to relax": 4}, "its_clusters_with_outer_waters": [{"hydrogen_bonds_given_to_the_outer_waters": 0, "hydrogen_bonds_taken_from_them": 10, "ωB97M-V_charge_on_them_e": -0.75, "ωB97M-V_chemical_potential_less_that_with_no_outer_waters_kJ_per_mol": -25.4}, {"hydrogen_bonds_given_to_the_outer_waters": 0, "hydrogen_bonds_taken_from_them": 9, "ωB97M-V_charge_on_them_e": -0.73, "ωB97M-V_chemical_potential_less_that_with_no_outer_waters_kJ_per_mol": -24.5}, {"hydrogen_bonds_given_to_the_outer_waters": 0, "hydrogen_bonds_taken_from_them": 10, "ωB97M-V_charge_on_them_e": -0.74, "ωB97M-V_chemical_potential_less_that_with_no_outer_waters_kJ_per_mol": -27.9}]}, {"species": "[In(C₄H₅NO₄)(H₂O)₄]⁺", "spin": "singlet", "coordination_number": 7, "shape": "capped trigonal prismatic", "opposite_each_other": ["H₂O and H₂O", "H₂O and carboxyl O of C₄H₅NO₄"], "bonds_to_the_centre": [{"donor": "carboxyl O of C₄H₅NO₄", "B3LYP-D4_lengths_Å": [2.186, 2.203], "ωB97M-V_bond_orders": [0.37, 0.36]}, {"donor": "amine N of C₄H₅NO₄", "B3LYP-D4_lengths_Å": [2.328], "ωB97M-V_bond_orders": [0.31]}, {"donor": "H₂O", "B3LYP-D4_lengths_Å": [2.272, 2.286, 2.298, 2.307], "ωB97M-V_bond_orders": [0.28, 0.27, 0.26, 0.26]}], "ωB97M-V_charges_e": {"In": 1.58, "C₄H₅NO₄": -1.24, "H₂O, on average": 0.16}, "most_positive_proton": {"on": "O", "ωB97M-V_charge_e": 0.438, "B3LYP-D4_bond_length_Å": 0.973}, "ωB97M-V_levels_eV": {"highest filled": -10.123, "lowest empty": 0.147}, "ωB97M-V_dipole_D": 20.3, "ωB97M-V_SMD_solvation_energy_kJ_per_mol": -517.9, "CCSD_T1_diagnostic": 0.015, "B3LYP-D4_zero_point_energy_kJ_per_mol": 526.2, "symmetry_number": 0.5, "searched": {"relaxations by the learned potential": 264, "constitutions ranked by DFT": 32, "forms that DFT began to relax": 9}, "other_forms": [{"form": "[In(C₄H₅NO₄)(H₂O)₃]⁺", "spin": "singlet", "shape": "octahedral", "donors": {"amine N of C₄H₅NO₄": 1, "carboxyl O of C₄H₅NO₄": 2, "H₂O": 3}, "free_energy_above_it_with_no_outer_waters_kJ_per_mol": {"ωB97M-V": -3.0, "PBE0-D3(BJ)": -9.5, "r²SCAN-D4": -0.1, "LC-ωPBE-D3(BJ)": -11.1}}], "B3LYP-D4_harmonic_wavenumbers_cm⁻¹": "36 45 63 69 92 107 116 120 123 130 137 141 152 161 175 191 202 212 232 262 287 311 316 338 378 447 458 463 475 484 485 554 596 598 616 624 634 643 727 745 911 932 947 975 1036 1083 1143 1240 1276 1340 1345 1379 1389 1426 1432 1467 1570 1572 1584 1596 1647 1651 3065 3074 3128 3133 3508 3729 3735 3736 3739 3805 3811 3812 3816", "B3LYP-D4_atoms_Å": "In 0.000 0.000 0.000; N -0.233 -1.247 -1.952; C 1.017 -1.093 -2.711; C 1.611 0.308 -2.557; O 1.274 0.974 -1.510; O 2.407 0.721 -3.411; C -0.578 -2.630 -1.593; C -0.058 -3.030 -0.209; O 0.253 -2.085 0.606; O 0.003 -4.233 0.077; H -0.999 -0.837 -2.490; H 1.764 -1.797 -2.313; H 0.874 -1.318 -3.778; H -0.208 -3.350 -2.338; H -1.674 -2.722 -1.555; O -2.283 -0.003 -0.262; O -0.352 2.209 0.396; O 1.981 0.229 1.119; O -0.808 0.021 2.160; H -2.762 0.440 0.458; H -2.611 0.400 -1.084; H -0.044 2.759 -0.345; H -1.284 2.450 0.535; H 1.911 0.165 2.086; H 2.437 1.069 0.941; H -0.428 0.709 2.732; H -0.629 -0.823 2.610", "forms_compared_with_outer_waters": {"about": "Each is from its own search, and as DFT left it. Their free energies are by ωB97M-V and the learned potential's vibrations, and are unsure by about 10 kJ/mol. ", "forms": [{"form": "[In(C₄H₅NO₄)(H₂O)₄]⁺", "spin": "singlet", "shape": "capped octahedral", "donors": {"amine N of C₄H₅NO₄": 1, "carboxyl O of C₄H₅NO₄": 2, "H₂O": 4}, "free_energy_kJ_per_mol": 0}, {"form": "[In(C₄H₅NO₄)(H₂O)₃]⁺", "spin": "singlet", "shape": "octahedral", "donors": {"amine N of C₄H₅NO₄": 1, "carboxyl O of C₄H₅NO₄": 2, "H₂O": 3}, "free_energy_kJ_per_mol": 13}]}, "its_clusters_with_outer_waters": [{"hydrogen_bonds_given_to_the_outer_waters": 8, "hydrogen_bonds_taken_from_them": 3, "ωB97M-V_charge_on_them_e": 0.42, "B3LYP-D4_bonds_to_the_centre_Å": {"carboxyl O of C₄H₅NO₄": [2.219, 2.227], "amine N of C₄H₅NO₄": [2.386], "H₂O": [2.225, 2.242, 2.267, 2.275]}, "ωB97M-V_chemical_potential_less_that_with_no_outer_waters_kJ_per_mol": -50.6}], "the_first_cluster's_B3LYP-D4_atoms_Å": "In 0.000 0.000 0.000; N 0.282 -1.400 -1.912; C 1.626 -1.144 -2.442; C 1.989 0.332 -2.307; O 1.338 1.013 -1.452; O 2.913 0.807 -3.002; C 0.001 -2.794 -1.565; C 0.238 -3.080 -0.083; O 0.307 -2.088 0.711; O 0.317 -4.270 0.290; H -0.405 -1.068 -2.597; H 2.364 -1.712 -1.854; H 1.723 -1.453 -3.494; H 0.589 -3.503 -2.167; H -1.063 -3.003 -1.756; O -2.100 -0.020 -0.876; O -0.449 2.208 0.251; O 1.837 0.278 1.224; O -1.237 -0.134 1.866; H -2.669 0.654 -0.472; H -2.086 0.164 -1.861; H -0.160 2.775 -0.512; H -1.395 2.446 0.454; H 1.749 0.196 2.218; H 2.371 1.090 1.037; H -1.506 0.659 2.395; H -0.947 -0.814 2.527; O -2.024 1.920 3.462; H -1.171 2.197 3.887; H -2.598 1.613 4.180; O 0.325 -4.352 3.019; H 0.318 -4.362 2.025; H -0.276 -5.064 3.286; O 1.160 3.671 2.037; H 2.029 3.367 1.691; H 0.523 3.182 1.470; O 0.458 3.838 -1.725; H 0.273 4.784 -1.618; H 1.443 3.753 -1.773; O 0.463 2.513 4.340; H 0.647 3.071 5.110; H 0.798 3.011 3.541; O 3.156 3.292 -1.877; H 3.145 2.431 -2.375; H 3.814 3.855 -2.312; O -1.738 0.269 -3.464; H -1.287 1.127 -3.687; H -2.488 0.192 -4.073; O 3.335 2.524 0.752; H 3.358 2.828 -0.189; H 4.256 2.489 1.048; O -0.398 2.549 -4.006; H -0.130 3.059 -3.204; H -0.873 3.182 -4.565; O -0.436 -1.867 3.801; H -0.188 -2.794 3.538; H -1.030 -1.953 4.561; O 1.601 0.026 3.859; H 0.893 -0.652 3.942; H 1.190 0.875 4.141; O -2.892 2.917 1.059; H -2.725 2.611 1.981; H -3.659 2.408 0.754"}], "notes_on_the_results": {"doubts": ["C₄H₅NO₄²⁻: In a cluster with outer waters: It has an imaginary wavenumber of 103i cm⁻¹, which was counted as real, so it may not be a minimum."]}, "run_times": ["a search by a learned potential (OrbMol-v2, with a cheap continuum), with single points by B3LYP-D4 in C-PCM water in PySCF, 2 runs (3 to 25 atoms): 18 to 179 s each on 8 vCPUs (AMD EPYC).", "relaxation of the likeliest forms by B3LYP-D4 in C-PCM water, in PySCF, 3 runs (14 to 25 atoms): 99 to 591 s each on 8 vCPUs (AMD EPYC, Intel Xeon).", "a search by a learned potential (OrbMol-v2, with a cheap continuum), with single points and forces by B3LYP-D4 in C-PCM water in PySCF (25 atoms): 411 s on 8 vCPUs (AMD EPYC).", "relaxation of the likeliest forms by B3LYP-D4 in C-PCM water, in PySCF (3 atoms): 17 s on 4 vCPUs (AMD EPYC).", "vibrations by B3LYP-D4 in C-PCM water, in PySCF, 2 runs (3 to 14 atoms): 5 to 502 s each on 4 vCPUs (AMD EPYC, Intel Xeon).", "def2-TZVPD single points in PySCF, in four functionals in SMD water, and in ωB97M-V also in C-PCM and a vacuum, 9 runs (3 to 25 atoms): 11 to 1,169 s each on 4 vCPUs (AMD EPYC, Intel Xeon).", "vibrations by B3LYP-D4 in C-PCM water, in PySCF, 5 runs (19 to 27 atoms): 238 to 1,310 s each on 16 vCPUs (AMD EPYC, Intel Xeon).", "a search of outer waters by a learned potential (OrbMol-v2, with a cheap continuum), 9 runs (50 to 63 atoms): 646 to 1,414 s each on 32 vCPUs (AMD EPYC, Intel Xeon).", "relaxation with outer waters by B3LYP-D4 in C-PCM water, in PySCF, 8 runs (50 to 61 atoms): 590 to 1,732 s each on 16 vCPUs (AMD EPYC, Intel Xeon).", "def2-TZVPD single points in PySCF, in three functionals in SMD water, 5 runs (50 to 55 atoms): 901 to 1,727 s each on 16 vCPUs (AMD EPYC).", "def2-TZVPD single points in PySCF, in three functionals in SMD water, 4 runs (60 to 63 atoms): 846 to 1,161 s each on 32 vCPUs (AMD EPYC, Intel Xeon).", "vibrations with outer waters by B3LYP-D4 in C-PCM water, in PySCF, 14 runs (50 to 63 atoms): 1,237 to 3,806 s each on 32 vCPUs (AMD EPYC, Intel Xeon).", "a search by a learned potential (OrbMol-v2, with a cheap continuum), with single points by B3LYP-D4 in C-PCM water in PySCF (14 atoms): 112 s on 16 vCPUs (AMD EPYC).", "a search by a learned potential (OrbMol-v2, with a cheap continuum), with single points and forces by B3LYP-D4 in C-PCM water in PySCF (33 atoms): 1,002 s on 16 vCPUs (AMD EPYC).", "relaxation of the likeliest forms by B3LYP-D4 in C-PCM water, in PySCF (30 atoms): 1,077 s on 16 vCPUs (AMD EPYC).", "def2-TZVPD single points in PySCF, in four functionals in SMD water, and in ωB97M-V also in C-PCM and a vacuum, 3 runs (27 atoms): 781 to 964 s each on 8 vCPUs (AMD EPYC).", "relaxation with outer waters by B3LYP-D4 in C-PCM water, in PySCF (63 atoms): 1,032 s on 32 vCPUs (Intel Xeon)."]}